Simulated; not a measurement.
{"material": "amorphous SiO₂/largely crystalline HfO₂ with an oxide layer of 75% Ge and 25% Mg", "family": "dipole layers between amorphous silica and largely crystalline hafnia", "design": {"dopant": "Mg", "codopant": "Ge", "share": 75}, "added_cations_1e14_per_cm2": {"Ge": 5.44, "Mg": 1.81}, "method": "Learned potentials made this structure. NEP89 quenched the two films, and PET-MAD relaxed them, and then, with every mass set to 25 u, melted the middle of the stack at 5000 K, held it at 3200 K for 4.5 ps, cooled it to 1400 K in 9 ps and then to 100 K, and relaxed it. r²SCAN at 500 eV (PAW, Γ point, dipole correction) then relaxed it for up to 12 steps, towards 0.12 eV/Å. Atoms tagged 0 stayed where the potentials put them, and those tagged 2 moved as one body. The undoped stacks' and crystalline oxides' values were calculated beforehand in the DFT code, with the same PAW files. A threshold shift is the vacuum step of a blank, which is the same stack with a layer of HfO₂, less this stack's.", "check_against_measurements": "This method missed its check: for six elements, differences between mean shifts were 0.32 V off, where 0.25 was allowed and predicting no change gives 0.44. That supports a large change's direction, and not its size. The other quantities are unchecked. No measured shift was compared for Ge.", "limits": "There is no silicon channel, gate metal or fixed charge, and the layer was put at the interface by hand. The potentials have no explicit long-range electrostatics. PET-MAD's energies favour large dipoles more than r²SCAN's do, so it probably exaggerates differences between layers. The slab's free faces can set its gap. The melt's height is fixed by an assumed volume for each oxide, which the added thickness mostly repeats.", "note": "This is one small glass. Its step scatters from glass to glass by 0.6 to 1.2 V, depending on the layer, so only the mean of many is a prediction. A state's shares are as the DFT code divides it among the atoms, and another division would give other shares.", "zero_of_the_shifts": "The blank only adds HfO₂ to HfO₂, which should shift nothing, yet its vacuum step lies 0.26 ± 0.05 V from that of the stack with no layer, for an unknown cause. So the zero of these shifts is unsure by about that much, and those from the blank were mostly more negative than the measured ones. This layer's mean shift is negative from the blank and positive from the stack with no layer, so the calculation doesn't show which way it moves a threshold.", "threshold_shift_of_all_cells_V": {"mean": -0.193, "standard_error": 0.07, "cells": 127, "mean_from_the_stack_with_no_layer": 0.063}, "r2SCAN": {"vacuum_step_hafnia_less_silica_eV": -1.392, "slab_gap_eV": 3.567, "highest_filled_state_shares": {"Si": 0.0, "O": 0.95, "Hf": 0.02, "Ge": 0.02, "Mg": 0.0}, "lowest_empty_state_shares": {"Si": 0.01, "O": 0.56, "Hf": 0.06, "Ge": 0.34, "Mg": 0.04}, "threshold_shift_V": -0.224, "largest_force_left_eV_per_angstrom": 0.109, "dopants": {"Ge": {"effective_coordination_number": 4.17, "oxygen_bond_angstrom": 1.783, "share_of_its_oxygens_on_Si": 0.05, "share_of_its_oxygens_on_Hf": 0.77}, "Mg": {"effective_coordination_number": 3.69, "oxygen_bond_angstrom": 2.047, "share_of_its_oxygens_on_Si": 0.29, "share_of_its_oxygens_on_Hf": 0.43}}, "Si_O_Si_bridges": 48, "oxygens_on_one_Si": 1, "O_O_bonds": 0}, "structure_from_the_learned_potentials": {"cell_angstrom": [10.5, 10.5, 29.0], "elements": "Si O Si O O O O O O Si O O O O Si Si O Si O Si O O O O Si O Si Si O O Si O O Si Si Si O O O Si O Si O O O Si Si Si Si O O O O O O O O O O O Si Si O O Si O O Si O O O O Hf O O O O O O O O O O O Hf Hf Hf O Hf O O O O O Hf Hf O O Hf O Hf O O O Hf O O O O Hf Hf O O Hf O O O O Hf Hf O O Hf Hf O O Hf O O Hf O O O Hf Hf O O O Hf O Hf O Hf O Ge O O O O O O O O Ge Mg Mg Ge O O Ge O Ge Ge O O O", "tags": "1110101011001010111000011000011000001001101011011110011011100010000111001111212221121112122211122121222212112221222121112112111221111221122122221111111111111111111111", "positions_angstrom": [[5.161, 9.588, 11.62], [10.2, 0.973, 10.247], [2.452, 8.91, 11.537], [9.895, 1.526, 6.265], [5.96, 2.913, 12.457], [2.95, 8.216, 5.543], [3.881, 8.868, 12.342], [3.954, 6.67, 8.968], [8.389, 2.058, 11.941], [9.638, 1.126, 11.756], [7.539, 0.433, 5.497], [5.524, 9.154, 5.468], [1.461, 7.639, 11.808], [8.316, 4.594, 7.909], [7.965, 9.354, 11.539], [4.426, 3.384, 8.791], [2.573, 8.979, 18.32], [7.226, 4.584, 9.104], [1.815, 2.227, 10.633], [0.412, 2.685, 6.808], [1.203, 8.597, 7.454], [1.874, 0.763, 8.433], [1.94, 2.366, 6.392], [7.451, 6.092, 9.72], [8.213, 6.241, 11.15], [10.326, 4.081, 6.243], [7.068, 9.426, 5.938], [8.041, 10.284, 8.538], [0.317, 2.795, 8.437], [5.337, 8.725, 10.227], [1.921, 1.482, 12.077], [9.375, 7.399, 7.489], [2.1, 6.208, 7.038], [9.219, 7.242, 5.871], [4.06, 9.236, 6.198], [2.875, 1.327, 7.243], [0.378, 1.709, 12.772], [3.12, 4.274, 8.463], [8.546, 5.795, 5.546], [7.48, 3.513, 12.052], [6.602, 9.608, 12.421], [1.636, 7.568, 6.265], [8.16, 7.787, 11.593], [5.764, 4.244, 8.438], [7.478, 3.575, 10.338], [4.694, 2.222, 11.732], [8.265, 1.59, 6.374], [4.139, 8.271, 9.208], [0.583, 6.872, 10.633], [4.443, 3.027, 10.362], [7.737, 10.039, 10.092], [0.289, 7.352, 5.338], [3.415, 0.221, 6.199], [9.849, 5.953, 11.148], [2.803, 8.845, 9.948], [9.588, 9.929, 8.202], [5.375, 9.185, 14.742], [3.292, 2.142, 12.661], [9.182, 10.137, 12.29], [7.849, 1.303, 7.952], [10.303, 8.498, 8.252], [2.657, 5.803, 8.512], [1.513, 5.991, 9.653], [7.112, 9.356, 7.57], [8.732, 4.411, 6.365], [4.313, 8.902, 7.749], [8.168, 8.371, 5.337], [0.917, 1.664, 9.408], [4.887, 0.65, 11.324], [10.44, 8.108, 9.799], [4.19, 2.051, 7.888], [7.878, 3.098, 5.872], [3.02, 1.634, 16.176], [7.648, 0.637, 19.967], [4.266, 5.9, 20.027], [2.752, 0.162, 14.835], [0.758, 4.215, 23.662], [4.228, 3.188, 19.735], [4.26, 4.215, 23.662], [0.759, 9.464, 23.663], [9.511, 1.806, 21.653], [4.296, 0.623, 19.721], [8.301, 3.63, 13.603], [7.76, 9.463, 23.662], [7.716, 10.031, 18.171], [4.313, 4.783, 18.228], [6.073, 7.389, 19.581], [4.261, 9.463, 23.662], [2.444, 7.357, 19.648], [6.01, 9.781, 21.843], [6.008, 1.808, 21.653], [9.511, 9.78, 21.842], [2.763, 3.394, 17.63], [6.044, 6.051, 18.128], [0.704, 3.855, 17.01], [2.509, 8.313, 23.233], [4.256, 7.023, 23.6], [7.238, 4.155, 16.094], [9.511, 3.064, 23.235], [9.523, 0.566, 18.08], [4.26, 5.648, 22.132], [7.762, 4.214, 23.663], [7.762, 7.022, 23.603], [4.261, 1.774, 23.609], [9.639, 7.123, 19.519], [2.51, 4.533, 21.844], [8.91, 6.238, 17.675], [4.192, 5.277, 16.173], [9.511, 4.528, 21.84], [6.01, 3.063, 23.236], [9.511, 8.313, 23.234], [7.99, 8.985, 16.299], [0.76, 7.022, 23.607], [4.261, 0.401, 22.137], [2.504, 7.059, 21.649], [8.003, 8.42, 19.389], [0.761, 1.773, 23.608], [6.595, 1.198, 17.676], [7.644, 4.653, 18.296], [0.759, 9.942, 18.413], [2.512, 1.811, 21.654], [8.6, 6.585, 14.973], [9.5, 2.121, 19.482], [2.51, 3.065, 23.237], [0.755, 0.724, 20.037], [5.874, 9.058, 18.285], [2.449, 2.189, 19.481], [6.011, 4.531, 21.844], [6.011, 7.056, 21.651], [6.006, 2.094, 19.527], [0.755, 3.193, 19.261], [2.864, 6.333, 18.021], [0.771, 5.985, 19.966], [7.761, 0.398, 22.135], [0.76, 5.65, 22.133], [4.161, 10.396, 16.921], [7.71, 3.209, 19.801], [7.76, 1.772, 23.605], [0.762, 0.401, 22.136], [1.125, 2.344, 15.744], [7.762, 5.648, 22.133], [9.513, 7.056, 21.651], [6.01, 8.314, 23.233], [2.511, 9.785, 21.845], [2.831, 6.328, 16.218], [4.868, 2.298, 15.679], [4.266, 8.414, 19.951], [1.274, 5.567, 16.12], [10.284, 8.302, 17.412], [5.946, 3.483, 17.954], [7.462, 5.248, 12.166], [1.854, 10.37, 11.888], [2.841, 7.938, 15.541], [8.422, 4.802, 14.914], [7.032, 10.048, 14.801], [9.776, 2.344, 14.553], [6.522, 2.381, 16.201], [7.858, 5.906, 20.005], [9.897, 4.075, 15.428], [8.993, 7.529, 16.441], [9.296, 3.474, 17.887], [3.838, 9.391, 15.384], [4.217, 9.697, 18.609], [7.695, 1.401, 15.252], [0.622, 8.526, 19.848], [2.072, 0.961, 17.901]]}, "structure_after_r2SCAN": {"cell_angstrom": [10.5, 10.5, 29.0], "elements": "Si O Si O O O O O O Si O O O O Si Si O Si O Si O O O O Si O Si Si O O Si O O Si Si Si O O O Si O Si O O O Si Si Si Si O O O O O O O O O O O Si Si O O Si O O Si O O O O Hf O O O O O O O O O O O Hf Hf Hf O Hf O O O O O Hf Hf O O Hf O Hf O O O Hf O O O O Hf Hf O O Hf O O O O Hf Hf O O Hf Hf O O Hf O O Hf O O O Hf Hf O O O Hf O Hf O Hf O Ge O O O O O O O O Ge Mg Mg Ge O O Ge O Ge Ge O O O", "tags": "1110101011001010111000011000011000001001101011011110011011100010000111001111212221121112122211122121222212112221222121112112111221111221122122221111111111111111111111", "positions_angstrom": [[5.164, 9.555, 11.605], [10.226, 0.908, 10.216], [2.459, 8.888, 11.524], [9.895, 1.526, 6.265], [5.959, 2.844, 12.428], [2.95, 8.216, 5.543], [3.886, 8.838, 12.328], [3.954, 6.67, 8.968], [8.362, 1.94, 11.824], [9.639, 1.042, 11.71], [7.539, 0.433, 5.497], [5.524, 9.154, 5.468], [1.466, 7.624, 11.8], [8.316, 4.594, 7.909], [7.963, 9.291, 11.528], [4.426, 3.384, 8.791], [2.576, 8.663, 18.294], [7.226, 4.562, 9.103], [1.792, 2.232, 10.634], [0.412, 2.685, 6.808], [1.203, 8.597, 7.454], [1.874, 0.763, 8.433], [1.94, 2.366, 6.392], [7.456, 6.051, 9.758], [8.232, 6.179, 11.181], [10.326, 4.081, 6.243], [7.068, 9.426, 5.938], [8.041, 10.284, 8.538], [0.317, 2.795, 8.437], [5.347, 8.694, 10.216], [1.906, 1.448, 12.056], [9.375, 7.399, 7.489], [2.1, 6.208, 7.038], [9.219, 7.242, 5.871], [4.06, 9.236, 6.198], [2.875, 1.327, 7.243], [0.356, 1.632, 12.742], [3.12, 4.274, 8.463], [8.546, 5.795, 5.546], [7.488, 3.405, 12.012], [6.603, 9.58, 12.41], [1.636, 7.568, 6.265], [8.121, 7.721, 11.644], [5.764, 4.244, 8.438], [7.465, 3.519, 10.303], [4.681, 2.176, 11.712], [8.265, 1.59, 6.374], [4.144, 8.263, 9.201], [0.586, 6.863, 10.629], [4.426, 3.005, 10.356], [7.74, 9.978, 10.082], [0.289, 7.352, 5.338], [3.415, 0.221, 6.199], [9.867, 5.938, 11.152], [2.809, 8.833, 9.938], [9.588, 9.929, 8.202], [5.405, 8.919, 14.71], [3.284, 2.086, 12.649], [9.206, 10.054, 12.257], [7.849, 1.303, 7.952], [10.303, 8.498, 8.252], [2.657, 5.803, 8.512], [1.511, 5.984, 9.645], [7.112, 9.356, 7.57], [8.732, 4.411, 6.365], [4.313, 8.902, 7.749], [8.168, 8.371, 5.337], [0.917, 1.658, 9.402], [4.877, 0.61, 11.288], [10.432, 8.095, 9.796], [4.19, 2.051, 7.888], [7.878, 3.098, 5.872], [3.011, 1.322, 16.121], [7.647, 0.303, 19.916], [4.25, 5.56, 19.973], [2.75, -0.15, 14.776], [0.764, 3.883, 23.604], [4.235, 2.852, 19.672], [4.266, 3.884, 23.605], [0.765, 9.132, 23.605], [9.517, 1.474, 21.595], [4.297, 0.287, 19.667], [8.302, 3.415, 13.566], [7.765, 9.131, 23.604], [7.727, 9.713, 18.126], [4.323, 4.461, 18.165], [6.091, 7.063, 19.525], [4.267, 9.132, 23.605], [2.458, 7.031, 19.593], [6.016, 9.449, 21.785], [6.014, 1.476, 21.596], [9.517, 9.449, 21.784], [2.761, 3.061, 17.579], [6.048, 5.719, 18.088], [0.714, 3.556, 16.975], [2.515, 7.982, 23.176], [4.262, 6.692, 23.542], [7.238, 3.867, 16.064], [9.516, 2.732, 23.178], [9.533, 0.242, 18.044], [4.266, 5.317, 22.075], [7.768, 3.882, 23.606], [7.768, 6.69, 23.545], [4.267, 1.442, 23.552], [9.654, 6.807, 19.462], [2.515, 4.201, 21.786], [8.898, 5.916, 17.613], [4.191, 4.929, 16.111], [9.517, 4.196, 21.782], [6.016, 2.732, 23.178], [9.517, 7.981, 23.176], [8.022, 8.704, 16.24], [0.766, 6.69, 23.549], [4.267, 0.07, 22.079], [2.51, 6.728, 21.591], [8.007, 8.091, 19.332], [0.767, 1.441, 23.551], [6.608, 0.873, 17.621], [7.654, 4.325, 18.258], [0.766, 9.616, 18.372], [2.518, 1.479, 21.597], [8.616, 6.306, 14.93], [9.507, 1.797, 19.435], [2.516, 2.734, 23.18], [0.777, 0.4, 19.986], [5.888, 8.729, 18.229], [2.452, 1.856, 19.424], [6.017, 4.199, 21.787], [6.017, 6.725, 21.593], [6.011, 1.767, 19.478], [0.763, 2.871, 19.231], [2.925, 6.052, 17.949], [0.775, 5.658, 19.888], [7.767, 0.067, 22.078], [0.765, 5.319, 22.075], [4.146, 10.069, 16.874], [7.71, 2.879, 19.762], [7.766, 1.44, 23.547], [0.767, 0.069, 22.078], [1.123, 2.05, 15.695], [7.768, 5.316, 22.076], [9.519, 6.724, 21.593], [6.016, 7.982, 23.175], [2.517, 9.453, 21.788], [2.855, 6.016, 16.151], [4.876, 1.967, 15.633], [4.285, 8.08, 19.902], [1.292, 5.268, 16.106], [10.281, 7.976, 17.394], [5.961, 3.155, 17.907], [7.538, 5.128, 12.178], [1.852, 10.345, 11.85], [2.885, 7.617, 15.457], [8.422, 4.534, 14.897], [7.055, 9.787, 14.741], [9.767, 2.077, 14.552], [6.526, 2.086, 16.162], [7.869, 5.581, 19.953], [9.889, 3.801, 15.422], [8.99, 7.228, 16.403], [9.304, 3.142, 17.855], [3.854, 9.09, 15.324], [4.23, 9.362, 18.556], [7.714, 1.136, 15.21], [0.628, 8.204, 19.813], [2.055, 0.639, 17.83]]}, "run_times": ["melt and quench of 2 cells with the learned potential PET-MAD, 64 runs (166 atoms): 1,960 to 6,501 s each on 4 vCPUs (AMD EPYC, Intel Xeon).", "r²SCAN relaxation, 128 runs (166 atoms): 92 to 930 s each on 16 vCPUs (AMD EPYC, Intel Xeon).", "HSE06 single point, 4 runs (166 atoms): 463 to 975 s each on 16 vCPUs (AMD EPYC, Intel Xeon)."]}